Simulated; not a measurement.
{"formula": "PrAs2", "space_group": "P2_1/c", "property": "refractive index and optical absorption", "method": {"name": "r²SCAN by independent particles, moved to HSE06's gap, without excitons, local fields, phonons or spin–orbit coupling", "program": "our DFT code"}, "notes": ["Local fields, which are strong in a molecule or a molecular ion, would lower the index most along its bonds, and can halve the birefringence. The 4f electrons of Pr are held in the core, so every transition from or to them is missing, and the real crystal can absorb light below these onsets.", "The onsets share the error of HSE06's gap. In our tests on six semiconductors with 4f electrons in the core, HSE06's gap was narrower than the measured one, mostly an edge of absorption, by 0.35 eV on average and by up to 0.6.", "Coordinates of k are in the reciprocal axes of the conventional cell.", "The remaining notes are on the crystal's structure and ground state.", "Pr is calculated as trivalent, with its 4f electrons held in the core, so their moment and levels are left out. Its PAW file is pslibrary's, regenerated with an added f projector that was set by agreement with VASP."], "caution": "The crystal's structure or ground state is in some doubt; see the notes after the results.", "values": {"refractive_index_at_long_wavelengths": 4.04, "electronic_permittivity": 16.3, "refractive_index_at_589_nm": 4.23, "refractive_index_at_589_nm_by_polarisation": {"nearly perpendicular to the bc plane": 4.1, "at 5° from c": 4.14, "along b": 4.51}, "birefringence_at_long_wavelengths": 0.429, "birefringence_at_589_nm": 0.411, "abbe_number": null, "onset_of_direct_absorption_at_1_per_μm_eV": 1.11, "onset_above_band_gap_eV": 0.82, "onset_of_direct_absorption_at_10_per_μm_eV": 1.42, "direct_absorption_at_589_nm_per_μm": 35, "efficiency_of_an_ideal_solar_cell_0.5_μm_thick_by_direct_absorption_percent": 2.4}, "structure": {"cell": {"a": 4.181, "b": 6.936, "c": 10.625, "beta": 106.41}, "sites": [["Pr", "4e", 0.0872, 0.1889, 0.3584], ["As", "4e", 0.2808, 0.6229, 0.4516], ["As", "4e", 0.4638, 0.146, 0.6682]], "relaxed_in": "r²SCAN", "starting_structure": "a calculated one from the Materials Project"}, "ground_state": {"method": "r²SCAN", "program": "our DFT code", "energy_above_hull_meV_per_atom": 15, "magnetic_order_without_4f_moments": "none"}, "notes_on_the_results": {"notes": ["Every transition is moved up by 0.25 eV, which makes the least direct gap 1.08 eV, as in HSE06. The band gap in HSE06 is 0.29 eV, and without phonons nothing is absorbed between the two.", "The transition across r²SCAN's least direct gap, at a point near k = (0.46, 0, −0.82), is weak: its Kane energy 2|p|²/m is 0.71 eV, as a mean over polarisations. The first transition at that point whose mean Kane energy is 1 eV or more lies 1.35 eV higher.", "Some polarisation reaches 1 per μm at 1.08 eV, and at 1.28 eV all of them do, a spread of 0.20 eV. The first polarisation lies at 44° from a and the last along b, 90° apart.", "Up to 8 eV, the mean ε₂, smoothed, has a peak of 21 at 3.5 eV.", "Light of 589 nm lies above the direct gap, so the index there is the real part of a complex one, which we haven't tested and which can change fast with the wavelength. The mean index doesn't rise from 656 nm to 486, where it is 4.66 and 4.52, so it has no Abbe number.", "Sunlight (AM1.5G) offers 69.0 mA/cm² above the band gap of 0.29 eV, of which a film 500 nm thick on a mirror, with no reflection at its front, absorbs 42.6 by direct transitions. With only the radiative loss of a perfect absorber with that gap, a film's efficiency would be 2.4%. With so indirect a gap a real film also absorbs with a phonon's help, as silicon does, and could be far more efficient.", "The remaining notes are on the crystal's structure and ground state.", "Learned potentials relaxed some other structures of this formula and put them higher, and DFT didn't calculate them, so one may still be lower.", "In r²SCAN, a gap as narrow as this crystal's is often half the real one, or less."], "on_the_method": {"known_error": "We have no test with 4f electrons held in the core, and in our tests on 54 other crystals with direct gaps over 1.2 eV, it missed the refractive index measured below the gap by 3% on average."}}, "run_times": {"this_property": ["Our DFT code, HSE06 single point with band energies (12 atoms, 48 k-points, bands at 8 k-points): 5.7 min on 16 vCPUs (AMD EPYC).", "Our DFT code, r²SCAN single point with independent-particle optics, 2 runs (12 atoms, 120 k-points): 39 s (1 k-point for the optics, 39 empty bands) and 15 min (75 empty bands) on 4 vCPUs (AMD EPYC).", "Together these used 2.6 vCPU-hours."]}}